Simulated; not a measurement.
{"formula": "CuAlBr4", "space_group": "P-42c", "property": "lattice thermal conductivity", "of": {"temperature_K": 600}, "method": {"name": "the phonons' Boltzmann equation with three-phonon, four-phonon and isotope scattering, and wave-like tunnelling between branches, on forces from r²SCAN+rVV10", "program": "The DFT code, phono3py 4.13 and FourPhonon 1.3, with our own scripts for the force constants", "known_error": "In our tests near 300 K, some in PBEsol, crystals that were too anharmonic for this method or had imaginary modes came out at 0.3 to 4 times the measured value."}, "notes": ["Wavevectors q are in the reciprocal axes of the conventional cell.", "The remaining notes are on the crystal's structure and ground state.", "r²SCAN+rVV10 puts Cu's and Ag's filled d levels too high, so such a compound's gap is typically 1 to 2 eV too narrow, and can close."], "caution": "Some of these results are doubtful; see the notes after them.", "values": {"conductivity_W_per_m_K": null}, "structure": {"cell": {"a": 5.617, "c": 10.573}, "sites": [["Cu", "2e", 0, 0, 0], ["Al", "2b", 0.5, 0, 0.25], ["Br", "8n", 0.2479, 0.265, 0.6267]], "relaxed_in": "r²SCAN+rVV10", "starting_structure": "a measured one from the Crystallography Open Database"}, "ground_state": {"method": "r²SCAN+rVV10", "program": "dft", "energy_above_hull_meV_per_atom": 0, "magnetic_order": "none"}, "notes_on_the_results": {"notes": ["The conductivity isn't settled, since in displacements as large as thermal motion's at 600 K the cubic forces are 30.8% of the harmonic ones, and we trust force constants of the lattice at rest only up to 30%. The fitted force constants give no imaginary phonon.", "Its phonons' widths are on average 12.0% of their frequencies, where we trust this perturbation theory only up to 8%. Without four-phonon scattering, whose calculated rates are unsure once they are so high, the mean width would be 3.5%. The solution itself came to 0.41 W/(m K), as a mean over directions. That and the figures below may be far off, and count as no values. In our tests, crystals that were too anharmonic mostly came out at 0.4 to 0.9 times their measured conductivities, but CuI at 4 times. The force constants were fitted to the forces in 118 randomly displaced supercells, with Born charges found by perturbation theory with r²SCAN.", "By direction, the solution came to 0.36 W/(m K) in the plane of a and b, and 0.51 along c.", "The heat capacity is 1.46 MJ/(m³ K). In displacements as large as classical thermal motion's, the cubic forces are 31% of the harmonic ones. The strongest bonds set that figure, which says little of a loosely held atom. Over all the modes, most of which carry little heat, the phonons' widths are on average 12.0% of their frequencies, and would be 3.5% without four-phonon scattering. Four-phonon collisions make 33% of the scattering of those that carry the heat.", "Half of the heat is carried by phonons below 24 cm⁻¹, and nine tenths below 48, in a spectrum that reaches 413 and whose widest gap runs from 208 to 374. Half is carried by free paths of over 7.8 nm, in modes that hold 0.77% of the heat capacity. Half is carried by phonons that are faster than 1.5 km/s, and half by those that live longer than 4.0 ps. These medians follow whichever modes still carry the heat, so more scattering can raise them.", "By frequency, in steps of 10 cm⁻¹ from zero, the shares of the heat are 7, 32, 26, 19, 6, 3, 2 and 2%, with 4% above 80. By branch, counted from the lowest at each wavevector, the first 6 carry 29, 25, 28, 4, 3 and 1%, and the other 30 together 10%.", "These are the 8 modes with the largest shares of the heat on this mesh of 847 wavevectors, each with its number of equivalent wavevectors, its frequency, speed and lifetime, and their joint share: branch 3 at q = (1/11, 0, 0), ×4, 13 cm⁻¹, 2.4 km/s, 13 ps, 3.5%; branch 3 at q = (1/11, 0, 1/7), ×8, 21 cm⁻¹, 2.9 km/s, 5.9 ps, 3.4%; branch 3 at q = (0, 0, 1/7), ×2, 12 cm⁻¹, 2.7 km/s, 27 ps, 3.4%; branch 1 at q = (1/11, 0, 1/7), ×8, 8 cm⁻¹, 1.2 km/s, 26 ps, 2.7%; branch 2 at q = (1/11, 0, 0), ×4, 11 cm⁻¹, 1.9 km/s, 15 ps, 2.5%; branch 1 at q = (1/11, 1/11, 1/7), ×8, 11 cm⁻¹, 1.6 km/s, 14 ps, 2.5%; branch 2 at q = (1/11, 0, 1/7), ×8, 12 cm⁻¹, 1.8 km/s, 10 ps, 2.2%; branch 2 at q = (2/11, 1/11, 1/7), ×16, 19 cm⁻¹, 1.9 km/s, 5.4 ps, 2.2%. The modes nearest Γ also stand for the longer waves that the mesh misses, so their shares, and those of the lowest frequencies, depend on the mesh. The four-phonon rates are sampled at random, so the lifetime and share of a mode that is scattered mostly that way can be far off.", "It would be 68% higher without four-phonon scattering, the same with one isotope of each element, and the same by relaxation times, which treat every collision as resisting the flow. The rise without four-phonon scattering is more than those collisions' share suggests, partly since it rests on modes with little other scattering, which are sampled coarsely. Tunnelling between modes gives 36% of it, or 0.15 W/(m K), which is left out of the shares of the heat above. Our own correction for the longest sound waves, which phono3py's mesh samples poorly, gives 8% of the conductivity. In grains of 100 nm, whose walls scatter every phonon, it is 0.38 W/(m K), or 93% as much. That includes 0.15 W/(m K) of tunnelling, which was calculated again with the walls' scattering added to the modes' widths. Of the heat in those grains, tunnelling aside, half is carried below 26 cm⁻¹ and nine tenths below 53, and the lowest three branches carry 80%. With tunnelling, the conductivity within such a grain is 0.33 W/(m K) along a, 0.33 along b and 0.47 along c. Tunnelling isn't calculated again for the mean values without four-phonon scattering and with one isotope of each element, but is held at 0.15 W/(m K).", "By the fitted force constants, the lowest optical mode at Γ is 46 cm⁻¹, moving the atoms mostly perpendicular to c, with 68% of its kinetic energy on Br and 28% on Cu; and the lowest mode of the waves that double the cell, at Z, is 27 cm⁻¹, moving the atoms mostly perpendicular to c, with 75% of its kinetic energy on Br and 20% on Cu. Under 40 cm⁻¹ the fit can be off by tens of cm⁻¹, and can hide a weak instability. A mode can be low because its atoms are heavy, so these shares needn't show which atom is held most loosely.", "At 600 K its phonons are strongly damped. Heat then also shifts their frequencies, which is left out, and can change the value by a third or more.", "A separate calculation of its harmonic spectrum, by frozen waves, found no imaginary mode at its own wavevectors."]}, "run_times": {"this_property": ["Drawing of randomly displaced supercells: 1 s on 4 vCPUs (AMD EPYC).", "r²SCAN+rVV10 single point, 42 runs: from 11 s (36 atoms, 2 k-points) to 22 s (36 atoms, 4 k-points) on 4 vCPUs (AMD EPYC), summing to 12 min.", "r²SCAN+rVV10 single point, 80 runs: from 8 s (60 atoms, 2 k-points) to 16 s (60 atoms, 6 k-points) on 16 vCPUs (AMD EPYC), summing to 14 min.", "r²SCAN DFPT permittivity and Born charges with their ground state (12 atoms, 75 k-points, further k-points of its own for the field's response): 14 s on 16 vCPUs (AMD EPYC).", "phono3py and FourPhonon, phonon Boltzmann transport with three-phonon scattering and randomly sampled four-phonon processes, after a fit of force constants to given forces (12 atoms, 847 three-phonon q-points): 5.6 min on 16 vCPUs (Intel Xeon).", "Together these used 6.1 vCPU-hours."]}}